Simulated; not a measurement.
{"formula": "ScSe2", "space_group": "C2/m", "property": "lattice thermal conductivity", "of": {"temperature_K": 300}, "method": {"name": "the phonons' Boltzmann equation with three-phonon, four-phonon and isotope scattering, and wave-like tunnelling between branches, on forces from r²SCAN", "program": "The DFT code, phono3py 4.13 and FourPhonon 1.3, with our own scripts for the force constants", "known_error": "In our test of r²SCAN near 300 K on 44 crystals that are bonded in three dimensions, it lay typically 13% above single crystals' measured values and 50% above polycrystals', and one in ten was off by a factor of 2."}, "notes": ["The conductivity is a mean over directions, for the perfect lattice as it is at 0 K, whether or not that survives to this temperature.", "The force constants were fitted to the forces in 244 randomly displaced supercells, with Born charges found by perturbation theory with r²SCAN.", "The strongest bonds set the cubic forces' share, which says little of a loosely held atom.", "The carriers' medians are weighted by the heat that each mode carries, and that of the free path needn't be the product of the other two. These medians follow whichever modes still carry the heat, so more scattering can raise them.", "Branches are counted from the lowest at each wavevector.", "The phonons' mesh has 2,142 wavevectors, and a listed mode's share of the heat is that of all its equivalent wavevectors together. The modes nearest Γ also stand for the longer waves that the mesh misses, so their shares, and those of the lowest frequencies, depend on the mesh.", "Tunnelling between branches is in the conductivity, and is left out of the shares of the heat and of the medians.", "An element's sites are numbered in the order in which the structure lists them.", "Wavevectors q are in the reciprocal axes of the conventional cell.", "The remaining notes are on the crystal's structure and ground state.", "The gap in r²SCAN is typically 20 to 30% too narrow, by our tests."], "values": {"conductivity_W_per_m_K": 4.8, "conductivity_by_axis_W_per_m_K": {"a": 4.8, "b": 4.3, "c": 5.4}, "isotopically_pure_conductivity_W_per_m_K": 4.9, "conductivity_in_100_nm_grains_W_per_m_K": 3.2, "conductivity_by_axis_within_one_100_nm_grain_W_per_m_K": {"a": 3.3, "b": 2.8, "c": 3.6}, "frequency_below_which_heat_is_carried_in_100_nm_grains_cm-1": {"50%": 71, "90%": 143}, "percent_of_heat_by_the_lowest_three_branches_in_100_nm_grains": 67, "lattice_thermal_diffusivity_mm2_per_s": 2.9, "isochoric_heat_capacity_MJ_per_m3_K": 1.69, "heat_carriers": {"median_free_path_nm": 29, "median_speed_km_per_s": 2.5, "median_lifetime_ps": 10.0, "percent_of_heat_capacity_that_carries_half_the_heat": 1.4}, "frequency_below_which_heat_is_carried_cm-1": {"50%": 53, "90%": 123}, "percent_of_heat_by_frequency_cm-1": {"0 to 20": 16, "20 to 40": 22, "40 to 60": 18, "60 to 80": 15, "80 to 100": 11, "100 to 120": 7, "120 to 140": 4, "140 to 160": 3, "over 160": 4}, "percent_of_heat_by_branch": {"1": 26, "2": 28, "3": 23, "4": 5, "5": 6, "6": 3, "7 to 18": 9}, "modes_that_carry_the_most_heat": [{"branch": 2, "at": "q = (0, 1/17, 0)", "equivalent_wavevectors": 2, "frequency_cm-1": 14, "speed_km_per_s": 3.0, "lifetime_ps": 230, "percent_of_heat": 2.2}, {"branch": 1, "at": "q = (0, 0, 1/9)", "equivalent_wavevectors": 2, "frequency_cm-1": 13, "speed_km_per_s": 2.7, "lifetime_ps": 250, "percent_of_heat": 2.0}, {"branch": 3, "at": "q = (0, 1/17, 0)", "equivalent_wavevectors": 2, "frequency_cm-1": 19, "speed_km_per_s": 4.0, "lifetime_ps": 110, "percent_of_heat": 1.8}, {"branch": 3, "at": "q = (0, 1/17, 1/9)", "equivalent_wavevectors": 4, "frequency_cm-1": 33, "speed_km_per_s": 4.7, "lifetime_ps": 40, "percent_of_heat": 1.7}, {"branch": 1, "at": "q = (1/7, 0, 0)", "equivalent_wavevectors": 2, "frequency_cm-1": 14, "speed_km_per_s": 2.7, "lifetime_ps": 180, "percent_of_heat": 1.6}, {"branch": 3, "at": "q = (0, 0, 1/9)", "equivalent_wavevectors": 2, "frequency_cm-1": 24, "speed_km_per_s": 4.8, "lifetime_ps": 59, "percent_of_heat": 1.5}, {"branch": 2, "at": "q = (0, 1/17, 1/9)", "equivalent_wavevectors": 4, "frequency_cm-1": 19, "speed_km_per_s": 3.3, "lifetime_ps": 72, "percent_of_heat": 1.5}, {"branch": 2, "at": "q = (1/7, 1/17, 0)", "equivalent_wavevectors": 4, "frequency_cm-1": 21, "speed_km_per_s": 3.0, "lifetime_ps": 71, "percent_of_heat": 1.2}], "heat_capacity_weighted_anharmonic_linewidth_percent_of_frequency": 1.9, "cubic_forces_at_classical_thermal_displacements_percent_of_harmonic": 18, "four_phonon_percent_of_heat_carrying_phonons_scattering": 4, "tunnelling_percent_of_conductivity": 3}, "structure": {"cell": {"a": 9.176, "b": 4.151, "c": 7.324, "beta": 95.02}, "sites": [["Sc", "4i", 0.1823, 0, 0.2171], ["Se", "4i", 0.1299, 0, 0.8503], ["Se", "4i", 0.3815, 0, 0.548]], "relaxed_in": "r²SCAN", "starting_structure": "a calculated one from the Alexandria database"}, "ground_state": {"method": "r²SCAN", "program": "dft", "energy_above_hull_meV_per_atom": 98, "magnetic_order": "none"}, "notes_on_the_results": {"notes": ["The conductivity would be 4% higher without four-phonon scattering, and 1% lower in the relaxation-time approximation.", "Our own correction for the longest sound waves, which phono3py's mesh samples poorly, gives 10% of the conductivity.", "The grains' walls are taken to scatter every phonon. The conductivity in grains includes 0.14 W/(m K) of tunnelling, which was calculated again with the walls' scattering added to the modes' widths. The values by axis within one grain include tunnelling.", "By the fitted force constants, the lowest optical mode at Γ is 80 cm⁻¹, moving the atoms mostly along b, with 71% of its kinetic energy on Se (42% on Se1 and 29% on Se2) and 29% on Sc; and the lowest mode of the waves that double the cell, at q = (0, 0, 1/2), is 47 cm⁻¹, moving the atoms mostly along b, with 80% of its kinetic energy on Se (48% on Se2 and 32% on Se1) and 20% on Sc. A mode can be low because its atoms are heavy, so these shares needn't show which atom is held most loosely.", "A separate calculation of its harmonic spectrum, by frozen waves, found no imaginary mode at its own wavevectors.", "The remaining notes are on the crystal's structure and ground state.", "Another structure of this formula, one from Alexandria in space group C2/m too but with its atoms arranged differently, lies 40 meV per atom below the crystal."]}, "run_times": {"this_property": ["Drawing of randomly displaced supercells: 2 s on 4 vCPUs (AMD EPYC).", "r²SCAN single point, 236 runs: from 11 s (18 atoms, 16 k-points) to 35 s (30 atoms, 12 k-points) on 4 vCPUs (AMD EPYC), summing to 79 min.", "r²SCAN single point, 12 runs: from 9 s (30 atoms, 16 k-points) to 17 s (30 atoms, 3×3×3 k-mesh) on 16 vCPUs (AMD EPYC), summing to 2.5 min.", "r²SCAN DFPT permittivity and Born charges with their ground state (6 atoms, 180 k-points, further k-points of its own for the field's response): 40 s on 16 vCPUs (AMD EPYC).", "phono3py and FourPhonon, phonon Boltzmann transport with three-phonon scattering and randomly sampled four-phonon processes, after a fit of force constants to given forces (6 atoms, 2,142 three-phonon q-points): 7.9 min on 16 vCPUs (AMD EPYC).", "Together these used 8.2 vCPU-hours."]}}